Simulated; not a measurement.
{"formula": "KHg2O2I", "space_group": "P6_222", "property": "refractive index and optical absorption", "method": {"name": "r²SCAN+rVV10 by independent particles, moved to HSE06's gap, without excitons, local fields, phonons or spin–orbit coupling", "program": "dft", "known_error": "In our tests on 54 crystals with direct gaps over 1.2 eV, it missed the refractive index measured below the gap by 3% on average, while Abbe numbers were about a quarter too high, and absorption near the edge was often only half the measured."}, "notes": ["If p, d or f levels of Hg and I form a band edge, spin–orbit coupling mixes them, which can brighten a weak or forbidden transition, though not one that parity forbids, and can shrink the spread between polarisations.", "The onsets share the error of HSE06's gap. In our tests on 150 semiconductors to which it gave 1 to 4 eV, HSE06 missed the measured gap by 0.3 eV on average, and was up to about 1 eV too narrow in ionic ones.", "The remaining notes are on the crystal's structure and ground state.", "The gap in r²SCAN+rVV10 is typically 20 to 30% too narrow, by our tests.", "With spin–orbit coupling a gap in r²SCAN+rVV10 is usually too narrow, so it needn't be nearer the real one than the gap without."], "caution": "Some of these results are doubtful; see the notes after them.", "values": {"refractive_index_at_long_wavelengths": 2.1, "electronic_permittivity": 4.4, "refractive_index_at_589_nm": 2.19, "refractive_index_at_589_nm_by_polarisation": {"across c": 2.27, "along c": 2.02}, "birefringence_at_long_wavelengths": 0.21, "birefringence_at_589_nm": 0.245, "abbe_number": 16, "onset_of_direct_absorption_at_1_per_μm_eV": 3.65, "onset_above_band_gap_eV": 0.75, "onset_of_direct_absorption_at_10_per_μm_eV": 3.89, "direct_absorption_at_589_nm_per_μm": 0, "efficiency_of_an_ideal_solar_cell_0.5_μm_thick_by_direct_absorption_percent": 1.2}, "structure": {"cell": {"a": 6.869, "c": 10.719}, "sites": [["K", "3a", 0, 0, 0], ["Hg", "6f", 0.5, 0, 0.1681], ["O", "6j", 0.1624, 0.3248, 0.5], ["I", "3d", 0.5, 0, 0.5]], "relaxed_in": "r²SCAN+rVV10", "starting_structure": "a guess, made by putting other elements into another crystal's structure, and relaxing or resizing it with learned potentials"}, "ground_state": {"method": "r²SCAN+rVV10", "program": "dft", "energy_above_hull_meV_per_atom": 0, "magnetic_order": "none"}, "notes_on_the_results": {"notes": ["Every transition is moved up by 0.71 eV, which makes the least direct gap 3.16 eV, as in HSE06. The band gap in HSE06 is 2.90 eV, and without phonons nothing is absorbed between the two.", "The transition across r²SCAN+rVV10's least direct gap, at Γ, is weak: its Kane energy 2|p|²/m is 0.23 eV, as a mean over polarisations (0.00 across c and 0.70 along c). The first transition at that point whose mean Kane energy is 1 eV or more lies 0.69 eV higher.", "Direct absorption that is under 1 per μm, but can still matter in a thick piece, begins at the least direct gap of 3.16 eV.", "Some polarisation reaches 1 per μm at 3.28 eV, and at 3.70 eV all of them do, a spread of 0.42 eV. By axis, it is first reached at 3.70 eV across c and 3.28 eV along c.", "Up to 10 eV, the mean ε₂, smoothed by 0.1 eV, has peaks of 7.8 at 6.1 eV and 3.9 at 9.6 eV.", "Sunlight (AM1.5G) offers 2.4 mA/cm² above the band gap of 2.90 eV, of which a film 500 nm thick on a mirror, with no reflection at its front, absorbs 0.5 by direct transitions. With only the radiative loss of a perfect absorber with that gap, a film's efficiency would be 1.2%.", "Spin–orbit coupling, which is left out, narrows the least direct gap by 0.14 eV, and may move the onsets by as much."]}, "run_times": {"this_property": ["HSE06 single point with band energies (18 atoms, 48 k-points, bands at 4 k-points): 2.2 min on 16 vCPUs (Intel Xeon).", "r²SCAN+rVV10 single point with independent-particle optics (18 atoms, 48 k-points, 198 bands, k·p interpolation between the k-points): 2.6 min on 4 vCPUs (Intel Xeon).", "r²SCAN+rVV10 single point with independent-particle optics (18 atoms, 48 k-points, 1 k-point for the optics, 32 empty bands): 65 s on 4 vCPUs (Intel Xeon).", "Together these used 50 vCPU-minutes."]}}